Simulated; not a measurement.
{"formula": "La3Co2", "space_group": "R-3c", "property": "plasma frequency and Fermi velocity", "method": {"name": "r²SCAN", "program": "The DFT code and BoltzTraP2 26.3.1", "known_error": "In our tests on 28 metals, its plasma frequencies missed the measured ones by 13% in the median and were mostly too high, most of all in the magnets Fe and FeSn, at 1.7 and 2.6 times the measured."}, "notes": ["BoltzTraP2 interpolated the bands from 627 irreducible k-points. The sums over the Fermi surface are at 300 K, without spin–orbit coupling. The plasma frequency is Drude's, unscreened. All electrons are taken to have one mean free path λ, which isn't calculated. Correlations that make electrons heavier are left out.", "The remaining notes are on the crystal's structure and ground state.", "r²SCAN puts the magnetic metals Cr, Fe and Co too low in energy beside many of their compounds, so one that has been made can seem unstable, most of all where that element is among its competing phases."], "structure": {"cell": {"a": 6.981, "c": 19.029}, "sites": [["La", "18e", 0.3321, 0, 0.25], ["Co", "12c", 0, 0, 0.1771]], "relaxed_in": "r²SCAN", "starting_structure": "a calculated one from the Open Quantum Materials Database"}, "values": {"plasma_frequency_eV": 2.51, "rms_fermi_velocity_1e5_m_per_s": 3.29, "resistivity_times_mean_free_path_1e-16_ohm_m2": 28.2, "lowest_plasma_frequency_eV": 2.43, "highest_plasma_frequency_eV": 2.66, "resistivity_times_mean_free_path_along_best_axis_1e-16_ohm_m2": 24.8, "resistivity_times_mean_free_path_along_worst_axis_1e-16_ohm_m2": 30.2}, "ground_state": {"method": "r²SCAN", "program": "dft", "energy_above_hull_meV_per_atom": 153, "magnetic_order": "none"}, "notes_on_the_results": {"notes": ["The plasma frequency is 2.43 eV in the ab plane and 2.66 along c, with a root mean square of 2.51. On their own k-mesh, these sums have 0.60 states per eV and atom at the Fermi level.", "The resistivity times λ is 30.2 × 10⁻¹⁶ Ω m² in the ab plane and 24.8 along c, with a harmonic mean of 28.2.", "The remaining notes are on the crystal's structure and ground state.", "Another structure of this formula, one built by analogy in space group Pnnm, lies 43 meV per atom below the crystal."]}, "run_times": {"this_property": ["r²SCAN single point with band energies (10 atoms, 200 k-points, bands at 40 k-points): 38 s on 4 vCPUs (Intel Xeon).", "r²SCAN single point with band energies, 6 runs (10 atoms, 200 k-points): from 13 s (bands at 94 k-points) to 31 s (bands at 320 k-points) on 16 vCPUs, summing to 2.5 min.", "BoltzTraP2, band interpolation and Boltzmann transport, 4 runs (10 atoms, 7 bands): from 3 s (40 irreducible k-points) to 5 s (627 irreducible k-points) on 4 vCPUs (AMD EPYC), summing to 14 s.", "Together these used 43 vCPU-minutes."]}}